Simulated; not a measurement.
{"formula": "CaFe2PN", "space_group": "Cmcm", "property": "magnetic moments under pressure", "method": {"name": "r²SCAN, from cells of slightly less and more volume with the shape and atoms relaxed, at 0 K", "program": "dft", "known_error": "In our tests of r²SCAN on three strongly magnetic metals, the net moment's fall with pressure was within 12% of the measured one in two of them, but three times too small in YFe₂, and in 29 crystals whose d ln m/d ln V was 1 or more, another meta-GGA found no magnetic order in half, and typically differed by a factor of two in the rest."}, "notes": ["The remaining notes are on the crystal's structure and ground state.", "r²SCAN can give a metal moments that are too large, or that the real one lacks, and can choose the wrong order.", "r²SCAN puts the magnetic metals Cr, Fe and Co too low in energy beside many of their compounds, so this crystal's energy above the hull may be too high."], "caution": "The crystal's structure or ground state is in some doubt; see the notes after the results.", "structure": {"cell": {"a": 3.543, "b": 10.793, "c": 6.945}, "sites": [["Ca", "4c", 0, 0.4623, 0.25], ["Fe", "8f", 0, 0.166, 0.051], ["P", "4c", 0, 0.7346, 0.25], ["N", "4a", 0, 0, 0]], "relaxed_in": "r²SCAN", "starting_structure": "a calculated one from the Alexandria database"}, "values": {"log_moment_slope_with_log_volume": 1.02, "hydrostatic_bulk_modulus_GPa": 118}, "ground_state": {"method": "r²SCAN", "program": "dft", "energy_above_hull_meV_per_atom": 5, "magnetic_order": "antiferromagnetic"}, "notes_on_the_results": {"notes": ["With 2% less and more volume (steps of 0.02 in ln V), and the shape and atoms relaxed, in the same magnetic order, the pressure changes by +2.46 and −2.26 GPa, which is a bulk modulus of 118 GPa. Each 1% of volume changes a by 0.37%, b by 0.27% and c by 0.36%.", "The integral of the spin density's size, which is 1.17 μB per atom, changes by −2.09% when squeezed and by +1.98% when stretched, so d ln m/d ln V is 1.02.", "The remaining notes are on the crystal's structure and ground state.", "The ground state's bands, in r²SCAN, touch or overlap only slightly, and that functional can close a real gap."]}, "run_times": {"this_property": ["r²SCAN relaxation in a fixed cell, 6 runs (20 atoms, 336 k-points, spin-polarised): from 35 s (2 steps) to 58 s (4 steps) on 16 vCPUs (AMD EPYC), summing to 4.5 min."]}}